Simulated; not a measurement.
{"formula": "CdGeN2", "space_group": "I-42d", "property": "point defect", "of": {"defect": "O on N's site"}, "method": {"name": "HSE06 supercell at one k-point, with the atoms held where r²SCAN left them after a search in PBEsol, and corrected for its size", "program": "VASP 6.6.1, with our DFT code for the band gap and the permittivities, and pydefect 0.10.1 for the correction"}, "notes": ["Charges from +1 to −1 were calculated, in a supercell of 64 atoms whose images lie 9.8 Å apart. There, at one mean-value k-point, away from Γ, VASP relaxed ten defect structures with PBEsol, and then, with r²SCAN, the best at each charge that the defect held. A relaxation stops, often at its first step in the second functional, once it is predicted to gain under 4 meV more in the first or 8 meV in the second, and that gain is counted. One that runs out of steps may have up to 50 meV left. The size correction (after Kumagai and Oba) uses a static permittivity of 11.3 to 12.5 by axis.", "Only the nearest neighbours are listed, so longer bonds may be left out.", "A shallow level's depth isn't the hybrid's own, since the model takes its mass and permittivity from the study in r²SCAN.", "The remaining notes are on the crystal's structure and ground state.", "The gap in r²SCAN is typically 20 to 30% too narrow, by our tests."], "caution": "Some of these results are doubtful; see the notes after them.", "structure": {"cell": {"a": 4.92, "c": 8.624}, "sites": [["Cd", "4a", 0, 0, 0], ["Ge", "4b", 0, 0, 0.5], ["N", "8d", 0.3186, 0.25, 0.125]], "relaxed_in": "r²SCAN", "starting_structure": "a calculated one from the Materials Project"}, "values": {"host_band_gap_eV": 2.02, "stable_charges": [1, 0], "transition_levels": [{"charges": "+1/0", "above_valence_band_eV": 2.01, "below_conduction_band_eV": 0.02, "kind": "shallow donor"}]}, "ground_state": {"method": "r²SCAN", "program": "our DFT code", "energy_above_hull_meV_per_atom": 10, "magnetic_order": "none"}, "notes_on_the_results": {"notes": ["VASP then ran HSE06 on two of the defect's structures and on the perfect cell, with the atoms held. Those are the states that were stable in r²SCAN or might become so, and the hybrid hasn't tested any other charge. The valence-band top is the perfect cell's highest level, moved by r²SCAN's step from its k-point to the true top, and the gap of 2.0 eV is HSE06's by our DFT code.", "As the Fermi level rises through the gap, the defect's charge goes from +1 to 0. (+1/0) is shallow: no deeper state of its electron was found, and a hydrogen-like model with a calculated band mass of 0.16 free-electron masses binds it by roughly 0.016 eV. No negative state was found to be stable in the gap.", "Counting from the valence-band top, the study from r²SCAN's energies, in the same gap, has (+1/0) shallow, about 0.016 eV from the conduction-band bottom by a hydrogen-like model.", "At a charge of +1, it has 2 Ge at 1.91 Å and 2 Cd at 2.39 Å, where N had 2 Ge at 1.86 Å and 2 Cd at 2.27 Å.", "In HSE06 some of the charge is in a band at a charge of 0, so that state is left out.", "At a charge of −1 the extra electrons spread widely from each of the search's usual starting structures that settled in PBEsol, whose conduction band lies too low. So four distorted starting structures were relaxed again at a k-point where that band lies 1.03 eV higher. The lowest structure that kept those electrons localised gave no such state back at the usual k-point, with its atoms held. A DX centre isn't ruled out.", "These further numbers aren't settled. A state at a charge of 0 isn't counted, since some of the charge is in a band. If it is counted, then by HSE06's own states, at +1 and 0, (+1/0) lies 0.72 eV inside the conduction band. The energy of so spread an electron depends on the cell. At its one k-point, the perfect crystal's lowest empty level lies 1.16 eV above the conduction-band bottom, and the electron gains up to 0.16 eV by exchange with itself.", "The remaining notes are on the crystal's structure and ground state.", "The crystal lies 10 meV per atom above another structure of this formula, one from the Materials Project in space group Pna2_1."], "on_the_method": {"known_error": "Twenty donors' levels were 0.13 eV from measured ones on average, but the eight deeper than 0.1 eV were 0.3 off and the worst 1.2."}}, "run_times": {"this_property": ["Our DFT code, r²SCAN single point (8 atoms, 5×5×5 k-mesh): 8 s on 4 vCPUs (AMD EPYC).", "Our DFT code, HSE06 single point with band energies (8 atoms, 128 k-points, bands at 1 k-point): 18 s on 16 vCPUs (AMD EPYC).", "Our DFT code, r²SCAN single point with band energies (8 atoms, 6×6×6 k-mesh, bands at 4 k-points): 10 s on 4 vCPUs (AMD EPYC).", "Our DFT code, r²SCAN DFPT Γ-point phonons, permittivity and Born charges with their ground state (8 atoms, 200 k-points, 600-point k-mesh for the density and further k-points of its own for the field's response): 42 s on 16 vCPUs (AMD EPYC).", "pydefect, finite-size charge corrections, 11 runs: 2 to 3 s each on 4 vCPUs, summing to 23 s.", "Its runs, timed or not, include those on the perfect crystal, and the semilocal search for the defect's structures."]}}